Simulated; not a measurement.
{"formula": "TaPd2Zn", "space_group": "P4/mmm", "property": "Bader charges", "method": {"name": "r²SCAN, with Bader's analysis of the density", "program": "our DFT code", "known_error": "In our tests on over 100 crystals, our DFT code's and VASP's mean charges of an element differed by 0.01 e in the median, and by about 0.3 e at most, in perchlorates, where our DFT code's match a calculation with all the electrons."}, "notes": ["A Bader charge is not an oxidation state: in a salt it's usually smaller, and in an alloy it also counts how the atoms share the space.", "Our own script averages the atoms' charges, and gives any maximum of the density on a bond between two like atoms of a non-metal or metalloid to those atoms.", "Electrons between the atoms, as in an electride, count as an atom's unless the density has a maximum there.", "The values leave out spin–orbit coupling."], "structure": {"cell": {"a": 2.841, "c": 7.421}, "sites": [["Ta", "1a", 0, 0, 0], ["Pd", "2h", 0.5, 0.5, 0.2672], ["Zn", "1b", 0, 0, 0.5]], "relaxed_in": "r²SCAN", "starting_structure": "a calculated one from the Alexandria database"}, "values": {"mean_charges_e": {"Ta": 1.03, "Pd": -0.72, "Zn": 0.4}, "mean_basin_volumes_Å3": {"Ta": 14.4, "Pd": 17.0, "Zn": 11.4}}, "ground_state": {"method": "r²SCAN", "program": "our DFT code", "energy_above_hull_meV_per_atom": 34, "magnetic_order": "none"}, "run_times": {"this_property": ["Our DFT code, r²SCAN single point with Bader charges (4 atoms, 3,468 k-points): 24 s on 4 vCPUs (AMD EPYC)."]}}